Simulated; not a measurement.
{"formula": "MnN", "space_group": "Pmmn", "property": "magnetocrystalline anisotropy and orbital moments", "method": {"name": "r²SCAN with spin–orbit coupling, in the projected form, by second variation, summed by tetrahedra, without the spins' canting", "program": "dft", "known_error": "On 20 ferromagnetic metals in our tests, given their measured structures and orders, it had the measured easy direction for 16 and the anisotropy constant within a factor of two for 10, but another order can reverse its sign. r²SCAN has no unique form for spins that can tilt. On 60 random magnets with small cells, in the DFT code but with smearing, older PAW data and coarser k-meshes, the spin–orbit part in its multicollinear form, which we trust less, differed from the projected form's by a median of 21%, and had the other sign for 6."}, "notes": ["These values belong to the calculated collinear order, which may well not be the real one, and another order would have others.", "The anisotropy is for 0 K, and includes the dipolar energy. We haven't tested the orbital moments against measurements.", "The remaining notes are on the crystal's structure and ground state.", "r²SCAN can give a metal moments that are too large, or that the real one lacks, and can choose the wrong order.", "r²SCAN's large moments on Mn made several metals' volumes over 5% too large in our tests."], "structure": {"origin_choice": 2, "cell": {"a": 3.477, "b": 9.763, "c": 4.124}, "sites": [["Mn", "2a", 0.25, 0.25, 0.0559], ["Mn", "4e", 0.25, 0.6, 0.4684], ["N", "2b", 0.25, 0.75, 0.1924], ["N", "4e", 0.25, 0.0878, 0.3491]], "relaxed_in": "r²SCAN", "starting_structure": "a calculated one from the Alexandria database"}, "values": {"anisotropy_constant_MJ_per_m3": 1.54, "anisotropy_energy_meV_per_magnetic_atom": 0.22, "easy_axis": "c", "hard_axis": "a", "direction_is_clear_of_the_k_point_error": true, "orbital_moments_μB": {"spins along c": {"Mn1": -0.001, "Mn2": -0.013, "N2": 0.0}, "spins along b": {"Mn1": -0.004, "Mn2": -0.004, "N2": -0.004}}}, "ground_state": {"method": "r²SCAN", "program": "dft", "energy_above_hull_meV_per_atom": 174, "magnetic_order": "antiferromagnetic"}, "notes_on_the_results": {"notes": ["In the calculated order, spins are opposed in all of the Mn2–Mn2 pairs at 2.63 Å and in none at 2.93 Å. An element's sites are numbered as they come in the structure. The real crystal's pattern can be another.", "Spin–orbit coupling is added to the collinear state by second variation. In r²SCAN the spin moments within atomic spheres are Mn1 ±3.37, Mn2 ±2.49, N1 ±0.05 μB.", "The easiest direction is c. Spins along b cost 0.224 meV per magnetic atom more, and along a, the hardest, 0.234. The barrier between the first two is K = 1.54 MJ/m³, to within about 0.10 from the k-points and how they are summed.", "In meV per magnetic atom, the energy along b less that along c is made of +0.240 from spin–orbit coupling in second variation with smearing, +0.001 from removing the smearing and −0.018 from the dipolar fields between the atoms (without a sample's shape). Half the change in each element's spin–orbit energy is Mn +0.238, N +0.002. That splits what two elements cause together equally between them, and would add up to the first part if second order were exact.", "Orbital moments are means over a site's atoms, projected on orthogonalised (Löwdin) atomic orbitals, in second variation, and positive where parallel to the atom's spin.", "The dipolar part is summed over the spin density of the run without spin–orbit coupling. It leaves out each atom's field on itself, taking an atom to be all the points that lie nearest to it. With touching spheres as the atoms, it would be −0.007 meV per magnetic atom, in place of −0.018.", "In its projected form, r²SCAN sees the spin density only along the direction that is being tested, so a tilt of the spins away from that direction has no exchange field. Symmetry lets the spins cant when they lie along some of these directions. The projected form leaves out the energy of that canting, which can exceed the whole anisotropy, and reverse its sign.", "The finest k-mesh has 7,776 points. The directions' energies are summed on it by tetrahedra, which have no smearing but converge more slowly with the k-mesh. The density, the spin and orbital moments and the elements' shares have a Gaussian smearing of 0.1 eV. The PAW data and the cutoff, of 561 eV, are the defaults of the DFT code.", "The remaining notes are on the crystal's structure and ground state.", "The crystal lies 174 meV per atom above another structure of this formula, one from the Materials Project in space group Fm-3m."]}, "run_times": {"this_property": ["r²SCAN single point (12 atoms, 288 k-points, spin-polarised): 71 s on 4 vCPUs (Intel Xeon).", "NumPy and SciPy, dipolar sum over the spin density: 8 s on 4 vCPUs (Intel Xeon).", "r²SCAN single point with force-theorem magnetic anisotropy, continued from the converged state, 2 runs (12 atoms, 288 k-points, spin-polarised): 8.3 min (2,304-point k-mesh for the non-self-consistent bands) and 23 min (7,776-point k-mesh for the non-self-consistent bands) on 4 vCPUs (Intel Xeon).", "Together these used 2.2 vCPU-hours."]}}